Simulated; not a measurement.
{"step": "C6H6* → cyclo[CCHCHCHCHCH]* + H*", "abbreviations": {"C6H6": "benzene, C6H6"}, "face": "C54-TiSi₂(111)", "about": "Part of a network of reactions for the thermal atomic layer deposition of TiSi2 on itself. The slab was cut from the crystal at rev-vdW-DF2's lattice (a = 4.805, b = 8.267, c = 8.541 Å), and is 6.9 Å thick, with its lowest 42% of atoms held and Si outermost. In rev-vdW-DF2 it had the lowest surface energy of 26 endings of 9 low-index faces that aren't polar, each in its smallest cell, at chemical potentials midway between those of the film's equilibria with its two neighbouring solids. In rev-vdW-DF2's tests of this slab with Cl, CO and an adatom, a finer k-mesh than the energies' moved an energy of adsorption by up to 0.01 eV (1.1%), a wider cell (where the site was the same) by 0.006 eV (0.5%), and more held layers by 0.04 eV (3.5%), where the percentages are of those energies' mean size. The film is taken to be this form of the crystal, though it may grow in another, or be amorphous.", "method": "Plane-wave PAW DFT in our DFT code. rev-vdW-DF2 made the structures and vibrations, from starts that learned potentials proposed, and r²SCAN+rVV10, optB88-vdW and RPBE are single points on those structures. optB88-vdW is close kin to rev-vdW-DF2, so their agreement shows little, and RPBE has no dispersion, so it binds large fragments too weakly. A star marks what is adsorbed. Each fragment is alone in its cell on a clean face, where a film that grows is crowded and rough. Energies are electronic, with no zero-point energy unless they say so. The slab is Ti24Si48, with its lowest 30 atoms held, in a cell of 1.36 nm² by 25 Å, with a dipole correction. Its k-mesh is 2×2 shifted for structures and 3×3 for energies, which are extrapolated from a Gaussian smearing of 0.2 eV. Each energy had a search for lower electronic states. rev-vdW-DF2's also tested for a magnet, and the other methods have spin only where it found one. Wavenumbers are with the slab held still, so by the reduced mass the stretch of a bond to one of its atoms is too low, by up to about half where that atom is much the lighter. Reactants and products are each at their lowest found, and apart, from runs that aren't among those timed here. Free molecules and solids were relaxed in rev-vdW-DF2 too, in cells and meshes of their own, and each method has one cutoff for them and the slab. Atoms count as bonded within 1.22 times the sum of their covalent radii plus 0.1 Å, and hollows of different stacking aren't told apart.", "search": "The learned potential PET-MAD began 18 scans and 40 guesses with the bonds half made, and refined the lowest, which it also tried at 24 other places. Another learned potential climbed from 32 copies of the lowest tops. DFT tried 4 of the lowest paths, and a lower one may exist. Moves between sites and conformers are taken to be faster than the step. One calculator jumped between all these structures, which is the likely cause of any warning on its trajectory's energy.", "known_errors": ["Against 15 barriers of small molecules on Ru, Rh, Ir and NiAl, derived from measurements (three are those of functionals that match molecular beams, one of them RPBE), the mean absolute error was 0.41 eV (46% of the mean size) in rev-vdW-DF2, 0.50 (55%) in r²SCAN+rVV10, 0.35 (39%) in optB88-vdW and 0.16 (18%) in RPBE. On average rev-vdW-DF2 put the 7 from the gas 0.56 eV (77%) too low, the 5 splittings on the surface 0.29 eV (31%) too low and the 3 recombinations 0.28 eV (22%) too high. In rev-vdW-DF2, 29 differences between them of over 0.2 eV (0.87 on average) were 58% off, and 86% had the right sign. So rev-vdW-DF2 missed our pass mark (0.2 eV and 25%, with differences under 50% off and 85% right in sign). RPBE met it. Trends between faces are barely tested. No measured case had a halogen, a precursor or a large ligand, or was on Mo or a silicide.", "A random 162 steps were searched again on PET-MAD alone, about three times as hard and from another seed. In rev-vdW-DF2 its top was over 0.1 eV lower (about 14% of a typical barrier) in 24, and that much higher in 11. Only 10 of the lower ones were converged saddles that lead to the products, and those were at most 0.5 eV lower.", "As a test of the program alone, VASP made r²SCAN+rVV10 single points on the same structures for 1099 steps of smaller fragments without spin. Its barriers differed from our DFT code's by a mean 0.004 eV (0.6% of their mean size), and by at most 0.03."], "outcome": "The top is a saddle that was converged on DFT's forces, with a negative curvature along its mode. DFT relaxations from its two sides gave the structures before and after it. Those could stop at 0.05 eV/Å, so either may be a shelf and no true minimum.", "top_above_the_reactants_eV": {"rev-vdW-DF2": 1.08, "r²SCAN+rVV10": 1.08, "optB88-vdW": 1.23, "RPBE": 1.25, "range": "0.17 eV, 15% of their mean size (0.15 eV without RPBE)"}, "top_above_the_free_molecule_eV": {"rev-vdW-DF2": 0.61, "r²SCAN+rVV10": 0.59, "optB88-vdW": 0.65, "RPBE": 1.47, "range": "0.88 eV, 106% of their mean size (0.06 eV without RPBE)", "signs": "agree"}, "reaction_energy_eV": {"rev-vdW-DF2": -0.01, "r²SCAN+rVV10": -0.06, "optB88-vdW": 0.07, "RPBE": 0.34, "range": "0.40 eV, 333% of their mean size (0.13 eV without RPBE)", "signs": "differ"}, "rates": {"about": "By transition-state theory, at kT/h over the highest in free energy of the top and the two sides, with no tunnelling, diffusion or count of equivalent paths. Where two fragments meet, a constant is per site, and is to be multiplied by both coverages. The adsorbate's atoms vibrate harmonically on a rigid slab, with imaginary modes and those under 50 cm⁻¹ raised to that, which understates the entropy of what is loosely bound.", "°C": [200, 300, 400], "forward": {"rev-vdW-DF2_zero_point_change_to_the_top_eV": -0.18, "rev-vdW-DF2_prefactor_over_the_top_at_300_°C_per_s": "6.0e+11", "log10_rate_constant_per_s": {"rev-vdW-DF2": [2.1, 3.8, 5.0], "r²SCAN+rVV10": [2.1, 3.8, 5.0], "optB88-vdW": [0.5, 2.5, 3.9], "RPBE": [0.3, 2.3, 3.8], "range": [1.8, 1.5, 1.2], "range_without_RPBE": [1.6, 1.3, 1.1]}}, "backward": {"rev-vdW-DF2_zero_point_change_to_the_top_eV": -0.05, "rev-vdW-DF2_prefactor_over_the_top_at_300_°C_per_s": "9.6e+12", "log10_rate_constant_per_s": {"rev-vdW-DF2": [1.9, 3.9, 5.3], "r²SCAN+rVV10": [1.3, 3.4, 4.9], "optB88-vdW": [1.2, 3.3, 4.8], "RPBE": [3.8, 5.4, 6.6], "range": [2.6, 2.1, 1.8], "range_without_RPBE": [0.7, 0.6, 0.5]}}, "from_the_gas": {"about": "Of an ideal gas that is trapped at every collision, and then either leaves or takes this step, on 15 sites a nm².", "collisions_per_site_and_s_at_10_Pa": [9100.0, 8300.0, 7700.0], "log10_chance_per_collision": {"rev-vdW-DF2": [-8.6, -7.5, -6.7], "r²SCAN+rVV10": [-8.4, -7.4, -6.6], "optB88-vdW": [-9.1, -7.9, -7.1], "RPBE": [-17.8, -15.2, -13.2], "range": [9.4, 7.8, 6.6], "range_without_RPBE": [0.7, 0.5, 0.5]}}}, "in_rev-vdW-DF2": {"apart": {"C6H6*": "no bond to the slab", "cyclo[CCHCHCHCHCH]*": "C to 1 Si and 1 Ti", "H*": "H to 1 Si and 1 Ti"}, "along_the_path": {"before": {"eV_against_the_top_on_the_structures_mesh": -1.08, "parting_C11–H12_Å": 1.09, "bonded": "no bond to the slab"}, "top": {"eV_against_the_top_on_the_structures_mesh": 0.0, "parting_C11–H12_Å": 1.5, "bonded": "C to 1 Si and 1 Ti; H to 1 Ti"}, "after": {"eV_against_the_top_on_the_structures_mesh": -0.84, "parting_C11–H12_Å": 2.86, "bonded": "C to 1 Si; H to 1 Si and 1 Ti"}}, "at_the_top": {"bonds_to_the_slab_Å": {"C11–Si(s)": [2.09], "C11–Ti(s)": [2.54], "H12–Ti(s)": [1.83]}, "own_bonds_Å": {"C1–C3": 1.39, "C3–C5": 1.4, "C5–C7": 1.4, "C7–C9": 1.39, "C1–C11": 1.43, "C9–C11": 1.43}, "bader_charge_e": -0.59, "bader_charges_e": {"C1": -0.04, "C3": -0.0, "C5": -0.01, "C7": -0.01, "C9": -0.02, "C11": -0.52}, "work_function_eV": {"clean": 4.68, "with_it": 4.12}, "d_band_centre_of_the_bonded_atoms_when_clean_eV": 1.13, "largest_move_of_a_slab_atom_Å": 0.1, "wavenumbers_cm-1": "976i 58 65 101 138 185 198 381 448 595 600 673 714 721 816 890 936 953 971 977 1027 1070 1152 1178 1264 1321 1410 1434 1497 1530 1570 3036 3067 3083 3088 3108", "structure_Å": "C1 0.00 0.00 2.15; H2 0.51 -0.79 1.58; C3 -0.17 -0.14 3.52; H4 0.20 -1.04 4.01; C5 -0.78 0.88 4.26; H6 -0.91 0.77 5.34; C7 -1.24 2.02 3.61; H8 -1.73 2.81 4.17; C9 -1.10 2.16 2.23; H10 -1.51 3.05 1.75; C11 -0.46 1.16 1.44; H12 0.78 1.42 0.64; Ti(s) -0.01 1.99 -0.92; Si(s) -1.66 0.28 -0.03"}}, "notes": ["In RPBE the reactant lies above the free molecule at this structure, so that method's rates here mean little.", "No barrier was sought between the gas and its adsorbed state."], "run_times": ["a search for a fragment's poses with the learned potential PET-MAD (84 atoms): 768 s on 16 vCPUs (AMD EPYC).", "a search for a step's saddles with the learned potential PET-MAD (84 atoms): 1,459 s on 16 vCPUs (AMD EPYC).", "rev-vdW-DF2 search for a saddle and its ends in our DFT code, with the learned potential PET-MAD choosing the steps, 2 runs (84 atoms): 493 to 1,316 s each on 16 vCPUs (AMD EPYC).", "rev-vdW-DF2 relaxation of a slab in our DFT code (72 atoms): 25 s on 16 vCPUs (AMD EPYC).", "rev-vdW-DF2 single point on a slab in our DFT code, with a search for lower electronic states, 3 runs (72 to 84 atoms): 14 to 333 s each on 16 vCPUs (AMD EPYC).", "r²SCAN+rVV10 single point on a slab in our DFT code, with a search for lower electronic states, 2 runs (72 to 84 atoms): 85 to 122 s each on 16 vCPUs (AMD EPYC).", "optB88-vdW single point on a slab in our DFT code, with a search for lower electronic states, 2 runs (72 to 84 atoms): 27 to 73 s each on 16 vCPUs (AMD EPYC).", "RPBE single point on a slab in our DFT code, with a search for lower electronic states, 2 runs (72 to 84 atoms): 19 to 58 s each on 16 vCPUs (AMD EPYC).", "searches for saddles and their ends with a learned potential, and not DFT (84 atoms): 22 s on one shared H100.", "rev-vdW-DF2 force constants of an adsorbate by finite differences in our DFT code, 2 runs (84 atoms): 698 to 1,383 s each on 16 vCPUs (AMD EPYC, Intel Xeon)."]}